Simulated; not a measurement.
{"formula": "ZnInGaTe2Se2", "space_group": "C2", "property": "relaxed structure and formation energy", "method": {"name": "r²SCAN+rVV10", "program": "dft", "known_error": "On compounds with a large volume per atom in our tests, it missed measured formation enthalpies by 0.06 eV per atom and volumes by 1.7% on average. Its competing phases and elements may have used one too. Put on one zero, their energies agreed within 0.13 meV per atom in nine of ten, but about one magnetic run in fifty ended in another state."}, "notes": ["A learned potential took the relaxation's first steps, and DFT finished it. No distortion of lower symmetry was looked for, except any that an order of spins or orbitals brings, so the crystal may be unstable against one.", "The values with spin–orbit coupling rest on a further run, with no atom moved. All the others leave it out.", "The hull is built from a list of measured and predicted phases of these elements, in the same method. Most of those were relaxed by a learned potential and then loosely by DFT, which in a few left the potential's cell as it was.", "Our list of phases has no other structure of this formula, so none was compared.", "The gap in r²SCAN+rVV10 is typically 20 to 30% too narrow, by our tests.", "With spin–orbit coupling a gap in r²SCAN+rVV10 is usually too narrow, so it needn't be nearer the real one than the gap without."], "values": {"formation_energy_eV_per_atom": -0.588, "energy_above_hull_meV_per_atom": 28, "cohesive_energy_eV_per_atom": 3.13, "band_gap_eV": 1.32, "gap_is_direct": false, "least_direct_gap_eV": 1.35, "density_g_per_cm3": 5.47, "volume_Å3_per_atom": 28.77, "magnetic_order": "none", "formation_energy_with_spin_orbit_eV_per_atom": -0.584, "band_gap_with_spin_orbit_eV": 1.19, "least_direct_gap_with_spin_orbit_eV": 1.22, "dimensions_of_bonding": 3, "is_polar": true, "nearest_neighbours_Å": {"Ga–Se": 2.43, "Zn–Se": 2.47, "Ga–Te": 2.61, "In–Se": 2.62}, "neighbours": {"Zn": "2 Se at 2.47 Å and 2 Te at 2.64 Å [ZnSe₂Te₂ tetrahedron, angles 102 to 116°]", "In": "2 Se at 2.62 Å and 2 Te at 2.78 Å [InSe₂Te₂ tetrahedron, angles 106 to 113°]", "Ga": "2 Se at 2.43 Å and 2 Te at 2.61 Å [GaSe₂Te₂ tetrahedron, angles 104 to 122°]", "Te": "1 Ga at 2.61 Å, 1 Zn at 2.64 Å and 1 In at 2.78 Å", "Se": "1 Ga at 2.43 Å, 1 Zn at 2.47 Å and 1 In at 2.62 Å"}, "shortest_distances_of_other_pairs_Å": {"Zn–Ga": 3.99}, "lowest_mixture_of_other_formulas": [{"formula": "ZnGa2Se4", "space_group": "I-4", "share_of_atoms": 0.5, "formation_energy_eV_per_atom": -0.76, "structure_is_from": "the Materials Project"}, {"formula": "ZnIn2Te4", "space_group": "I-4", "share_of_atoms": 0.5, "formation_energy_eV_per_atom": -0.473, "structure_is_from": "the Materials Project"}], "energy_above_that_mixture_meV_per_atom": 28}, "structure": {"cell": {"a": 8.259, "b": 11.351, "c": 5.954, "beta": 133.82}, "sites": [["Zn", "2a", 0, 0, 0], ["In", "2a", 0, 0.503, 0], ["Ga", "2b", 0, 0.7655, 0.5], ["Te", "4c", 0.2184, 0.1463, 0.4764], ["Se", "4c", 0.2372, 0.8701, 0.9943]], "relaxed_in": "r²SCAN+rVV10", "before_relaxation": {"source": "a calculated one from the Open Quantum Materials Database", "space_group": "C2", "cell": {"a": 8.337, "b": 11.589, "c": 6.018, "beta": 133.77}, "sites": [["Zn", "2a", 0, 0, 0], ["In", "2a", 0, 0.5027, 0], ["Ga", "2b", 0, 0.7647, 0.5], ["Te", "4c", 0.2177, 0.1457, 0.4778], ["Se", "4c", 0.238, 0.8691, 0.9949]]}}, "notes_on_the_results": {"notes": ["Through its 2 Te and 2 Se, Zn shares corners with 4 In and 4 Ga. Through its 2 Te and 2 Se, In shares corners with 4 Zn and 4 Ga. Through its 2 Te and 2 Se, Ga shares corners with 4 Zn and 4 In.", "The formation energy is relative to hcp Zn, fcc In, α-Ga, trigonal Te and trigonal Se.", "No moments survive from a start with parallel spins.", "The band gap is indirect, from Γ to the zone-boundary point k = (1, 0, −0.5). The least direct gap lies at Γ. Here k is in the reciprocal axes of the conventional cell."]}, "run_times": {"relaxation_and_ground_state": ["The learned potential PET-MAD, first guess at the structure, which DFT may not use (7 atoms): 11 s on 4 vCPUs (Intel Xeon).", "r²SCAN+rVV10 single point, 3 runs (7 atoms): from 11 s (36 k-points) to 28 s (48 k-points, spin-polarised) on 4 vCPUs (AMD EPYC), summing to 63 s.", "r²SCAN+rVV10 relaxation (7 atoms, 48 k-points, 7 steps): 39 s on 4 vCPUs (AMD EPYC).", "r²SCAN+rVV10 single point with band energies (7 atoms, 48 k-points, bands at 109 k-points): 15 s on 16 vCPUs (AMD EPYC).", "r²SCAN+rVV10 single point with band energies (7 atoms, 48 k-points, bands at 35 k-points): 18 s on 4 vCPUs (AMD EPYC).", "r²SCAN+rVV10+SOC single point with band energies, 2 runs (7 atoms, 36 k-points): 12 s (bands at 10 k-points) and 22 s (with a search for the band edges over many further k-points) on 16 vCPUs (AMD EPYC).", "Together these used 22 vCPU-minutes."]}}